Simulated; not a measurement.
{"formula": "Ba4Pd3", "space_group": "R-3m", "property": "optical response and colour of a metal", "method": {"name": "r²SCAN", "program": "dft", "known_error": "In our tests on 21 metals, its reflectance near 633 nm missed the measured one by 4 percentage points in the median, but by 19 to 28 in copper, TiN and AuAl₂, and in an earlier test by 38 in VN."}, "notes": ["The spectrum is that of independent particles, without local fields or spin–orbit coupling. The free electrons' damping isn't calculated, but taken as 0.1 eV. The transitions between bands are smeared by 0.1 eV, and their lifetimes, which would smooth peaks and dips, are left out.", "A reflectance is a flat surface's at normal incidence, and the colour is that of its mirror reflection in daylight. They and ε are means over polarisations. The film is free-standing and has that mean ε, and the sunlight is AM1.5G. The sphere is far smaller than the wavelength, and a value for a range is a mean over photon energy.", "The lowest plasmon is taken as the first energy at which ε₁ rises through zero with an ε₂ under 2, or under 5 if that zero is sharp. The strongest peak of energy loss can lie far higher. Over 8 eV ε₁ often grazes zero, so the plasmon can be many eV wide, and another zero could have counted. Its energy hasn't been tested against measurement.", "The remaining notes are on the crystal's structure and ground state.", "Another structure of this formula, one from OQMD in space group I-43d, lies 22 meV per atom below the crystal."], "structure": {"cell": {"a": 5.454, "c": 27.083}, "sites": [["Ba", "6c", 0, 0, 0.1228], ["Ba", "6c", 0, 0, 0.3727], ["Pd", "3a", 0, 0, 0], ["Pd", "6c", 0, 0, 0.2477]], "relaxed_in": "r²SCAN", "starting_structure": "a calculated one from the Alexandria database"}, "values": {"unscreened_plasma_energy_of_free_electrons_eV": 2.5, "least_unscreened_plasma_energy_over_polarisations_eV": 2.29, "polarisation_of_plasmon_and_onset": "across c", "lowest_plasmon_eV": 8.2, "interband_onset_eV": null, "reflectance_percent": {"450 nm": 40, "550 nm": 44, "633 nm": 46, "650 nm": 45}, "permittivity_at_633_nm": {"ε1": 1.1, "ε2": 14}, "interband_ε2": {"0.5 eV": 27, "0.75 eV": 22, "1 eV": 22, "1.25 eV": 20, "1.5 eV": 16, "2 eV": 13, "3 eV": 9.5, "5 eV": 4.5}, "colour_CIELAB": {"L*": 72, "a*": 1, "b*": 3, "C*": 4}, "sunlight_absorbed_by_an_opaque_piece_percent": 53, "daylight_through_a_10_nm_film_percent": 37, "width_of_hyperbolic_range_eV": 0.0, "absorption_of_a_small_sphere_in_water_um2_per_um3": {"400 to 700 nm": 22, "700 to 1350 nm": 7.6}, "mean_interband_ε2_from_800_to_2500_nm": 21}, "ground_state": {"method": "r²SCAN", "program": "dft", "energy_above_hull_meV_per_atom": 41, "magnetic_order": "none"}, "notes_on_the_results": {"notes": ["The free electrons' plasma energy is 2.50 eV (2.6 across c and 2.3 along c). The plasmon is given for light polarised across c, where the crystal conducts best. That polarisation's ε₁ first rises through zero at 0.58 eV, but with an ε₂ of 30 that is too damped to count as a plasmon. The lowest zero that is sharp, or has little loss, is the plasmon at 8.20 eV.", "Up to 8 eV, the mean ε₂ of the transitions between bands has a local peak of 27 at 0.5 eV. For light polarised across c, the ε₂ of the transitions between bands is already over 1 at 0.3 eV, the lowest energy that is looked at, so no onset is given. A clear window, in which it stays under 1 just above the plasmon, is looked for only where the plasmon lies under 5 eV.", "At 633 nm, by axis, ε is 2.4 + 13i across c and −1.5 + 16i along c. Depending on the polarisation, it reflects 43% across c and 51% along c, a contrast of 9 points by the unrounded values.", "The absorption of a small sphere of it in water has no strong, clear peak between 0.5 and 5 eV, but rises to 80 μm² per μm³ by 5 eV. The sphere's plasmon needs ε₁ near −3.5 and a small ε₂.", "From 1.91 eV to 2.41 eV, ε₁ is negative for one polarisation and positive for another, and that is the widest of several such stretches. But to count as hyperbolic it has to be larger in size than ε₂ in both, and no such range is 0.05 eV wide. Within that stretch it comes nearest at 2.04 eV, where ε is 2.3 + 12i across c and −2.6 + 13i along c."]}, "run_times": {"this_property": ["r²SCAN single point with independent-particle optics (7 atoms, 256 k-points, 147 bands, k·p interpolation between the k-points): 2.5 min on 4 vCPUs (Intel Xeon)."]}}